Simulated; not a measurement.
{"formula": "VPdPtAu", "space_group": "P4mm", "property": "electric field gradients and quadrupole couplings", "method": {"name": "r²SCAN", "program": "our DFT code", "known_error": "These runs use our DFT code's usual PAW data, as the ground state did."}, "notes": ["The gradients are for atoms at rest. Vzz is the tensor's principal value of largest size. A coupling is the size of eQVzz/h, for the isotope's tabulated quadrupole moment Q (Stone, IAEA, INDC(NDS)-0833, 2021).", "Spin–orbit coupling is left out, which can move the gradients at and beside Pt and Au. In our tests it moved some heavy elements' by next to nothing, and Bi's in Bi₂Se₃ by over half.", "We haven't compared a gradient at Pt with measurement, so the known error doesn't cover it.", "The gradients are those of the magnetic state, whose order, uneven filling of the orbitals or slight distortion can give a site a gradient or an asymmetry that the structure's symmetry forbids. Where it makes a site's atoms differ, the largest is given. An NQR line leaves out the hyperfine field of that order, which would split it.", "The remaining notes are on the crystal's structure and ground state.", "r²SCAN can give a metal moments that are too large, or that the real one lacks, and can choose the wrong order."], "caution": "Some of these results are doubtful; see the notes after them.", "values": {"sites": {"V": {"Vzz_1e21_V_per_m2": 3.64, "asymmetry": 0.18, "isotope": "51V", "quadrupole_coupling_size_MHz": 4.58, "highest_NQR_line_MHz": 0.979}, "Pd": {"Vzz_1e21_V_per_m2": 2.46, "asymmetry": 0.48, "isotope": "105Pd", "quadrupole_coupling_size_MHz": 39.2, "highest_NQR_line_MHz": 11.3}, "Pt": {"Vzz_1e21_V_per_m2": 8.8, "asymmetry": 0.5}, "Au": {"Vzz_1e21_V_per_m2": 6.55, "asymmetry": 0.17, "Vzz_axis": "along c", "isotope": "197Au", "quadrupole_coupling_size_MHz": 86.6, "highest_NQR_line_MHz": 43.5}}}, "structure": {"cell": {"a": 2.781, "c": 7.95}, "sites": [["V", "1a", 0, 0, 0], ["Pd", "1b", 0.5, 0.5, 0.2306], ["Pt", "1b", 0.5, 0.5, 0.7774], ["Au", "1a", 0, 0, 0.4992]], "relaxed_in": "r²SCAN", "starting_structure": "a calculated one from the Alexandria database"}, "ground_state": {"method": "r²SCAN", "program": "our DFT code", "energy_above_hull_meV_per_atom": 73, "magnetic_order": "antiferromagnetic"}, "notes_on_the_results": {"notes": ["By Löwdin's projections in our DFT code, Au's d orbitals hold 9.73 electrons, and dxy + dx²−y² − (dxz + dyz)/2 − dz² is −0.01, with z along the axis of Vzz. These counts move charge from anions to cations, so they compare only between sites with like neighbours, and to about 0.03 electron. A positive imbalance makes Vzz more positive, but uneven p orbitals, which aren't counted, often outweigh it.", "The gradient at Pd and Pt is what is left of large parts that cancel. In our repeats of gradients over 0.3 × 10²¹ V/m² that passed our other checks, our DFT code's and VASP's sizes differed by over a quarter at 3 of 36 sites of Pd.", "The gradient at Au is less sure than the known error says. Those of linear gold(I) were 11 to 38% too small, and those of square-planar gold(III) up to 1.9 mm/s off, most of all where the measured one is near zero.", "At V, Pd and Pt, a coarser mesh of k-points may change the gradient by up to a quarter, or by 0.04 × 10²¹ V/m² where it is small.", "The remaining notes are on the crystal's structure and ground state.", "In its magnetic order, a distortion strains the crystal by up to 0.6%, which is averaged out in the structure that is given."]}, "run_times": {"this_property": ["Our DFT code, r²SCAN single point with electric field gradients (8 atoms, 3,360 k-points, spin-polarised): 3.9 min on 16 vCPUs (Intel Xeon).", "Our DFT code, r²SCAN single point with electric field gradients on a coarser k-mesh as a check (8 atoms, 1,440 k-points, spin-polarised): 1.7 min on 16 vCPUs (Intel Xeon).", "Our DFT code, r²SCAN single point (8 atoms, 1,728 k-points, spin-polarised): 2.2 min on 16 vCPUs (AMD EPYC).", "Together these used 2.1 vCPU-hours."]}}